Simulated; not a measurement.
{"formula": "ThCr4Al8", "space_group": "I4/mmm", "property": "Bader charges", "method": {"name": "r²SCAN, with Bader's analysis of the density", "program": "our DFT code", "known_error": "In our tests on over 100 crystals, our DFT code's and VASP's mean charges of an element differed by 0.01 e in the median, and by about 0.3 e at most, in perchlorates, where our DFT code's match a calculation with all the electrons."}, "notes": ["Sites are numbered by element in the order of the structure's list, and are given only where an element's atoms differ by 0.05 e or more.", "A Bader charge is not an oxidation state: in a salt it's usually smaller, and in an alloy it also counts how the atoms share the space.", "Our own script averages the atoms' charges, and gives any maximum of the density on a bond between two like atoms of a non-metal or metalloid to those atoms.", "Electrons between the atoms, as in an electride, count as an atom's unless the density has a maximum there.", "The values leave out spin–orbit coupling.", "The remaining notes are on the crystal's structure and ground state.", "r²SCAN puts the magnetic metals Cr, Fe and Co too low in energy beside many of their compounds, so one that has been made can seem unstable, most of all where that element is among its competing phases.", "r²SCAN can give a metal moments that are too large, or that the real one lacks, and can choose the wrong order."], "structure": {"cell": {"a": 9.096, "c": 5.186}, "sites": [["Th", "2a", 0, 0, 0], ["Cr", "8f", 0.25, 0.25, 0.25], ["Al", "8i", 0.3529, 0, 0], ["Al", "8j", 0.2753, 0.5, 0]], "relaxed_in": "r²SCAN", "starting_structure": "a calculated one from the Materials Project"}, "values": {"mean_charges_e": {"Th": 1.45, "Cr": -0.45, "Al": 0.04}, "charges_of_unlike_sites_e": {"Al1": 0.1, "Al2": -0.02}, "mean_basin_volumes_Å3": {"Th": 23.4, "Cr": 16.4, "Al": 15.7}}, "ground_state": {"method": "r²SCAN", "program": "our DFT code", "energy_above_hull_meV_per_atom": 6, "magnetic_order": "antiferromagnetic"}, "run_times": {"this_property": ["Our DFT code, r²SCAN single point with Bader charges (26 atoms, 250 k-points, spin-polarised): 40 s on 16 vCPUs (AMD EPYC)."]}}